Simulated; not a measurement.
{"formula": "CrFeB", "space_group": "C2/m", "property": "Bader charges", "method": {"name": "r²SCAN, with Bader's analysis of the density", "program": "our DFT code", "known_error": "In our tests on over 100 crystals, our DFT code's and VASP's mean charges of an element differed by 0.01 e in the median, and by about 0.3 e at most, in perchlorates, where our DFT code's match a calculation with all the electrons."}, "notes": ["A Bader charge is not an oxidation state: in a salt it's usually smaller, and in an alloy it also counts how the atoms share the space.", "Our own script averages the atoms' charges, and gives any maximum of the density on a bond between two like atoms of a non-metal or metalloid to those atoms.", "Electrons between the atoms, as in an electride, count as an atom's unless the density has a maximum there.", "The remaining notes are on the crystal's structure and ground state.", "r²SCAN puts the magnetic metals Cr, Fe and Co too low in energy beside many of their compounds, so one that has been made can seem unstable, most of all where that element is among its competing phases.", "r²SCAN can give a metal moments that are too large, or that the real one lacks, and can choose the wrong order."], "structure": {"cell": {"a": 8.103, "b": 2.913, "c": 5.778, "beta": 124.31}, "sites": [["Cr", "4i", 0.0909, 0, 0.3586], ["Fe", "4i", 0.3239, 0, 0.9186], ["B", "4i", 0.3779, 0, 0.3402]], "relaxed_in": "r²SCAN", "starting_structure": "a calculated one from the Alexandria database"}, "values": {"mean_charges_e": {"Cr": 0.77, "Fe": 0.12, "B": -0.88}, "mean_basin_volumes_Å3": {"Cr": 9.4, "Fe": 10.4, "B": 8.3}}, "ground_state": {"method": "r²SCAN", "program": "our DFT code", "energy_above_hull_meV_per_atom": 99, "magnetic_order": "antiferromagnetic"}, "run_times": {"this_property": ["Our DFT code, r²SCAN single point with Bader charges (12 atoms, 750 k-points, spin-polarised): 93 s on 16 vCPUs (Intel Xeon)."]}}